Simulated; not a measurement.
{"formula": "RbAuNpSe3", "space_group": "Cmcm", "property": "Mössbauer parameters", "of": {"nucleus": "197Au"}, "method": {"name": "r²SCAN+rVV10", "program": "dft", "known_error": "Those of linear gold(I) were 11 to 38% too small, and those of square-planar gold(III) up to 1.9 mm/s off, most of all where the measured one is near zero. These runs use the DFT code's usual PAW data, as the ground state did."}, "notes": ["The hyperfine field rests on the calculated magnetic order, leaves out its orbital and dipolar parts, which can be as large, and isn't given as a value. It has hardly been tested at this nucleus, and may be several times off.", "Spin–orbit coupling is left out, which can move the gradients at and beside Au and Np. In our tests it moved some heavy elements' by next to nothing, and Bi's in Bi₂Se₃ by over half.", "The gradients are those of the magnetic state, whose order, uneven filling of the orbitals or slight distortion can give a site a gradient or an asymmetry that the structure's symmetry forbids.", "The remaining notes are on the crystal's structure and ground state.", "A partly filled 5f shell has several states in r²SCAN, and a calculation can end in one that is up to 0.1 eV per atom above the lowest, with another gap and another ranking of the magnetic orders.", "The ground state's moments on neptunium are the spins alone, without the orbital moments that spin–orbit coupling brings. The real moments on neptunium, and their order, may be quite different, or they may vanish.", "r²SCAN puts the filled 5f levels of neptunium too high and the empty ones too low, so the real gap may be much wider than r²SCAN's.", "r²SCAN+rVV10 can choose the wrong magnetic order, or give one to a crystal that really has none."], "caution": "The crystal's structure or ground state is in some doubt; see the notes after the results.", "structure": {"cell": {"a": 4.186, "b": 14.936, "c": 10.687}, "sites": [["Rb", "4c", 0, 0.2515, 0.25], ["Au", "4c", 0, 0.5438, 0.25], ["Np", "4a", 0, 0, 0], ["Se", "4c", 0, 0.9335, 0.25], ["Se", "8f", 0, 0.3722, 0.5421]], "relaxed_in": "r²SCAN+rVV10", "starting_structure": "a calculated one from the Open Quantum Materials Database"}, "values": {"sites": {"Au": {"isomer_shift_mm_per_s": null, "quadrupole_splitting_mm_per_s": -1.07, "Vzz_1e21_V_per_m2": -10.0, "asymmetry": 0.08, "Vzz_axis": "along c", "contact_hyperfine_field_T": null}}}, "ground_state": {"method": "r²SCAN+rVV10", "program": "dft", "energy_above_hull_meV_per_atom": 0, "magnetic_order": "antiferromagnetic", "kind_of_order_is_decided_in_this_method": false}, "notes_on_the_results": {"notes": ["The parameters are for atoms at rest. Velocities are for the γ ray of 77.3 keV. The splitting has the sign of eQVzz, for the ground level's tabulated quadrupole moment Q of +547 mb (Stone, IAEA, INDC(NDS)-0833, 2021).", "At Au the isomer shift comes out as −0.60 mm/s.", "At Au the calculation gives a contact hyperfine field of size 4.9 T.", "By Löwdin's projections in the DFT code, Au's d orbitals hold 9.68 electrons, and dxy + dx²−y² − (dxz + dyz)/2 − dz² is +0.08, with z along the axis of Vzz. These counts move charge from anions to cations, so they compare only between sites with like neighbours, and to about 0.03 electron. A positive imbalance makes Vzz more positive, but uneven p orbitals, which aren't counted, often outweigh it.", "The isomer shift is against a source in Pt, from the density at the nucleus by a straight line that is fitted to the measured shifts of 12 sites. It misses those by nearly a fifth of their range, so the shift isn't given as a value.", "The remaining notes are on the crystal's structure and ground state.", "The ground state's band edges weren't searched for again with spin–orbit coupling, so its gap with that may be too wide."]}, "run_times": {"this_property": ["r²SCAN+rVV10 single point with electric field gradients (24 atoms, 60 k-points, spin-polarised): 42 s on 16 vCPUs (Intel Xeon).", "r²SCAN+rVV10 single point (24 atoms, 60 k-points, spin-polarised): 22 min on 16 vCPUs (Intel Xeon).", "Together these used 5.9 vCPU-hours."]}}